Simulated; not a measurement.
{"formula": "MnPd2Au9", "space_group": "P4/mmm", "property": "magnetocrystalline anisotropy and orbital moments", "method": {"name": "r²SCAN with spin–orbit coupling, in the projected form, by second variation, summed by tetrahedra", "program": "dft", "known_error": "On 20 ferromagnetic metals in our tests, given their measured structures and orders, it had the measured easy direction for 16 and the anisotropy constant within a factor of two for 10, but another order can reverse its sign. r²SCAN has no unique form for spins that can tilt. On 60 random magnets with small cells, in the DFT code but with smearing, older PAW data and coarser k-meshes, the spin–orbit part in its multicollinear form, which we trust less, differed from the projected form's by a median of 21%, and had the other sign for 6. In the projected form, second variation came within 10% of self-consistent runs for 56 of the 58 of those that had both."}, "notes": ["With so heavy an element, second variation can be a third off a self-consistent result.", "The anisotropy is for 0 K, and includes the dipolar energy. We haven't tested the orbital moments against measurements.", "An element's sites are numbered as they come in the structure.", "The remaining notes are on the crystal's structure and ground state.", "r²SCAN can give a metal moments that are too large, or that the real one lacks, and can choose the wrong order."], "structure": {"cell": {"a": 4.09, "c": 12.11}, "sites": [["Mn", "1a", 0, 0, 0], ["Pd", "2g", 0, 0, 0.3337], ["Au", "1c", 0.5, 0.5, 0], ["Au", "2e", 0, 0.5, 0.5], ["Au", "2h", 0.5, 0.5, 0.3337], ["Au", "4i", 0, 0.5, 0.1659]], "relaxed_in": "r²SCAN", "starting_structure": "a calculated one from the Alexandria database"}, "values": {"anisotropy_constant_MJ_per_m3": -0.45, "anisotropy_energy_meV_per_magnetic_atom": -0.57, "easy_plane_at_right_angles_to": "c", "direction_is_clear_of_the_k_point_error": true, "field_that_turns_it_out_of_the_plane_T": 4.3, "spin_magnetisation_T": 0.26, "orbital_moments_μB": {"spins along c": {"Mn": -0.003, "Pd": 0.008, "Au1": 0.019, "Au3": 0.005, "Au4": 0.013}, "spins along a": {"Mn": 0.004, "Pd": 0.011, "Au1": 0.019, "Au3": 0.008, "Au4": 0.015}}}, "ground_state": {"method": "r²SCAN", "program": "dft", "energy_above_hull_meV_per_atom": 24, "magnetic_order": "ferromagnetic"}, "notes_on_the_results": {"notes": ["Spin–orbit coupling is added to the collinear state by second variation. In r²SCAN the spin moments within atomic spheres are Mn 4.37, Pd −0.06, Au1 0.05, Au4 0.04 μB.", "The spins lie in the plane at right angles to c. Along c they cost 0.57 meV per magnetic atom more, so K = −0.45 MJ/m³, to within about 0.04 from the k-points and how they are summed.", "In meV per magnetic atom, the energy along a less that along c is made of −0.46 from spin–orbit coupling in second variation with smearing, −0.03 from removing the smearing and −0.08 from the dipolar fields between the atoms (without a sample's shape). Half the change in each element's spin–orbit energy is Mn −0.16, Pd −0.02, Au −0.31. That splits what two elements cause together equally between them, and would add up to the first part if second order were exact.", "Orbital moments are means over a site's atoms, projected on orthogonalised (Löwdin) atomic orbitals, in second variation, and positive where parallel to the atom's spin.", "As a magnet it has no easy axis, and so no magnetic hardness.", "The dipolar part is summed over the spin density of the run without spin–orbit coupling. It leaves out each atom's field on itself, taking an atom to be all the points that lie nearest to it.", "In its projected form, r²SCAN sees the spin density only along the direction that is being tested, so a tilt of the spins away from that direction has no exchange field.", "The finest k-mesh has 6,561 points. The directions' energies are summed on it by tetrahedra, which have no smearing but converge more slowly with the k-mesh. The density, the spin and orbital moments and the elements' shares have a Gaussian smearing of 0.1 eV. The PAW data and the cutoff, of 528 eV, are the defaults of the DFT code."]}, "run_times": {"this_property": ["r²SCAN single point (12 atoms, 243 k-points, spin-polarised): 28 s on 4 vCPUs (Intel Xeon).", "NumPy and SciPy, dipolar sum over the spin density: 7 s on 4 vCPUs (Intel Xeon).", "r²SCAN single point with force-theorem magnetic anisotropy, continued from the converged state, 2 runs (12 atoms, 243 k-points, spin-polarised): 6.1 min (1,944-point k-mesh for the non-self-consistent bands) and 11 min (6,561-point k-mesh for the non-self-consistent bands) on 4 vCPUs (Intel Xeon).", "Together these used 69 vCPU-minutes."]}}